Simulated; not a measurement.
{"formula": "PbAcAgS3", "space_group": "P2_1/m", "property": "Bader charges", "method": {"name": "r²SCAN+rVV10, with Bader's analysis of the density", "program": "our DFT code", "known_error": "In our tests on over 100 crystals, our DFT code's and VASP's mean charges of an element differed by 0.01 e in the median, and by about 0.3 e at most, in perchlorates, where our DFT code's match a calculation with all the electrons."}, "notes": ["Sites are numbered by element in the order of the structure's list, and are given only where an element's atoms differ by 0.05 e or more.", "A Bader charge is not an oxidation state: in a salt it's usually smaller, and in an alloy it also counts how the atoms share the space.", "Our own script averages the atoms' charges, and gives any maximum of the density on a bond between two like atoms of a non-metal or metalloid to those atoms.", "The values leave out spin–orbit coupling.", "The remaining notes are on the crystal's structure and ground state.", "r²SCAN+rVV10 puts Cu's and Ag's filled d levels too high, so such a compound's gap is typically 0.6 to 1.1 eV too narrow, and can close.", "With spin–orbit coupling a gap in r²SCAN+rVV10 is usually too narrow, so it needn't be nearer the real one than the gap without."], "values": {"mean_charges_e": {"Ag": 0.29, "Pb": 1.07, "Ac": 2.06, "S": -1.14}, "charges_of_unlike_sites_e": {"S1": -1.21, "S2": -1.18, "S3": -1.04}, "mean_basin_volumes_Å3": {"Ag": 18.9, "Pb": 23.9, "Ac": 24.5, "S": 29.2}}, "structure": {"cell": {"a": 8.605, "b": 4.104, "c": 9.026, "beta": 102.29}, "sites": [["Ag", "2e", 0.0974, 0.25, 0.0868], ["Pb", "2e", 0.6583, 0.25, 0.6664], ["Ac", "2e", 0.1768, 0.25, 0.7231], ["S", "2e", 0.0918, 0.25, 0.3721], ["S", "2e", 0.5888, 0.25, 0.3463], ["S", "2e", 0.7735, 0.25, 0.0198]], "relaxed_in": "r²SCAN+rVV10", "starting_structure": "a calculated one from the Alexandria database"}, "ground_state": {"method": "r²SCAN+rVV10", "program": "our DFT code", "energy_above_hull_meV_per_atom": 66, "magnetic_order": "none"}, "run_times": {"this_property": ["Our DFT code, r²SCAN+rVV10 single point with Bader charges (12 atoms, 140 k-points): 31 s on 16 vCPUs (Intel Xeon)."]}}